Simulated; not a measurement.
{"formula": "Ta4BC2", "space_group": "Cmcm", "property": "electric field gradients and quadrupole couplings", "method": {"name": "r²SCAN", "program": "dft", "known_error": "In our tests on 74 crystals, 83 quadrupole couplings of various elements lay typically 10% from the measured ones, and within 25% four times in five, though small ones can be far off."}, "notes": ["The gradients are for atoms at rest. Vzz is the tensor's principal value of largest size. A coupling is the size of eQVzz/h, for the isotope's tabulated quadrupole moment Q (Stone, IAEA, INDC(NDS)-0833, 2021). A site's number counts its element's sites in the structure's order.", "Spin–orbit coupling is left out, which can move the gradients at and beside Ta. In our tests it moved some heavy elements' by next to nothing, and Bi's in Bi₂Se₃ by over half."], "caution": "Some of these results are doubtful; see the notes after them.", "values": {"sites": {"Ta1": {"Vzz_1e21_V_per_m2": 24.2, "asymmetry": 0.02, "isotope": "181Ta", "quadrupole_coupling_size_MHz": 1858, "highest_NQR_line_MHz": 398}, "Ta2": {"Vzz_1e21_V_per_m2": -9.7, "asymmetry": 0.69, "isotope": "181Ta", "quadrupole_coupling_size_MHz": 743, "highest_NQR_line_MHz": 151}, "Ta3": {"Vzz_1e21_V_per_m2": -15.5, "asymmetry": 0.1, "isotope": "181Ta", "quadrupole_coupling_size_MHz": 1185, "highest_NQR_line_MHz": 254}, "B": {"Vzz_1e21_V_per_m2": 0.89, "asymmetry": 0.6, "Vzz_axis": "along c", "isotope": "11B", "quadrupole_coupling_size_MHz": 0.875, "highest_NQR_line_MHz": 0.463}, "C": {"Vzz_1e21_V_per_m2": -0.82, "asymmetry": 0.16}}}, "structure": {"cell": {"a": 3.19, "b": 10.175, "c": 10.703}, "sites": [["Ta", "4a", 0, 0, 0], ["Ta", "4c", 0, 0.4427, 0.25], ["Ta", "8f", 0, 0.2752, 0.6171], ["B", "4c", 0, 0.1024, 0.25], ["C", "8f", 0, 0.3611, 0.0649]], "relaxed_in": "r²SCAN", "starting_structure": "a calculated one from the Alexandria database"}, "ground_state": {"method": "r²SCAN", "program": "dft", "energy_above_hull_meV_per_atom": 74, "magnetic_order": "none"}, "notes_on_the_results": {"notes": ["By Löwdin's projections, B's p orbital along the axis of Vzz holds 0.88 electrons, and the two across it 0.95 each on average. These counts move charge from anions to cations, so they compare only between sites with like neighbours, and to about 0.03 electron. In our tests an imbalance of under 0.2 electron followed the gradient poorly.", "At Ta1, Ta2, Ta3 and C, a coarser mesh of k-points may change the gradient by up to a quarter, or by 0.04 × 10²¹ V/m² where it is small."]}, "run_times": {"this_property": ["r²SCAN single point with electric field gradients, 2 runs (14 atoms): 7 s (576 k-points) and 10 s (1,200 k-points) on 16 vCPUs (AMD EPYC).", "r²SCAN single point (14 atoms, 576 k-points): 11 s on 16 vCPUs (AMD EPYC).", "Together these used 7.5 vCPU-minutes."]}}